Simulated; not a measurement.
{"formula": "Sr4AgAuN2", "space_group": "Amm2", "property": "band gap", "method": {"name": "HSE06, without phonons or spin–orbit coupling, but for the values that name the coupling", "program": "dft", "known_error": "In our tests HSE06 closed several narrow gaps, of up to 0.3 eV, and an optical one of 0.75 eV. A zero can also be false where the real crystal has a lower symmetry."}, "notes": ["The calculation keeps the crystal's symmetry, so it could miss a gap that needs orbitals or charges to order, or atoms to pair."], "caution": "The crystal's structure or ground state is in some doubt; see the notes after the results.", "values": {"band_gap_eV": 0.0, "band_gap_with_spin_orbit_eV": 0.0}, "structure": {"cell": {"a": 5.251, "b": 3.767, "c": 19.255}, "sites": [["Sr", "2a", 0, 0, 0], ["Sr", "2a", 0, 0, 0.1825], ["Sr", "2b", 0.5, 0, 0.3874], ["Sr", "2b", 0.5, 0, 0.5704], ["Ag", "2a", 0, 0, 0.8217], ["Au", "2b", 0.5, 0, 0.7485], ["N", "2a", 0, 0, 0.5926], ["N", "2b", 0.5, 0, 0.9776]], "relaxed_in": "r²SCAN", "starting_structure": "a calculated one from the Open Quantum Materials Database"}, "ground_state": {"method": "r²SCAN", "program": "dft", "energy_above_hull_meV_per_atom": 5, "band_gap_eV": 0.0, "band_gap_with_spin_orbit_eV": 0.0, "magnetic_order": "none"}, "notes_on_the_results": {"notes": ["The bands touch, cross or nearly do, so any gap is under 0.05 eV.", "The band edges aren't followed once the gap has closed, so how far the bands overlap or have crossed is unknown.", "When HSE06 is made self-consistent with spin–orbit coupling, any gap is still under 0.05 eV.", "The remaining notes are on the crystal's structure and ground state.", "The ground state's bands, in r²SCAN, touch or overlap only slightly, and that functional can close a real gap."]}, "run_times": {"this_property": ["HSE06 single point with band energies, 4 runs (8 atoms, 100 k-points): from 25 s (bands at 5 k-points) to 38 s (bands at 21 k-points) on 16 vCPUs (AMD EPYC), summing to 2.2 min.", "HSE06 single point (8 atoms, 100 k-points): 20 s on 16 vCPUs (AMD EPYC).", "HSE06+SOC single point with band energies (8 atoms, 100 k-points, bands at 5 k-points): 4.2 min on 16 vCPUs (AMD EPYC).", "Together these used 1.8 vCPU-hours."]}}